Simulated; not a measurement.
{"formula": "CaPd2SbH", "space_group": "Cmcm", "property": "Bader charges", "method": {"name": "r²SCAN, with Bader's analysis of the density", "program": "our DFT code", "known_error": "In our tests on over 100 crystals, our DFT code's and VASP's mean charges of an element differed by 0.01 e in the median, and by about 0.3 e at most, in perchlorates, where our DFT code's match a calculation with all the electrons."}, "notes": ["A Bader charge is not an oxidation state: in a salt it's usually smaller, and in an alloy it also counts how the atoms share the space.", "Our own script averages the atoms' charges, and gives any maximum of the density on a bond between two like atoms of a non-metal or metalloid to those atoms.", "Electrons between the atoms, as in an electride, count as an atom's unless the density has a maximum there.", "The values leave out spin–orbit coupling."], "values": {"mean_charges_e": {"Ca": 1.46, "Pd": -0.56, "Sb": -0.02, "H": -0.31}, "mean_basin_volumes_Å3": {"Ca": 14.3, "Pd": 21.9, "Sb": 23.0, "H": 6.5}}, "structure": {"cell": {"a": 4.1, "b": 11.364, "c": 7.507}, "sites": [["Ca", "4c", 0, 0.452, 0.25], ["Pd", "8f", 0, 0.1508, 0.0536], ["Sb", "4c", 0, 0.7308, 0.25], ["H", "4a", 0, 0, 0]], "relaxed_in": "r²SCAN", "starting_structure": "a calculated one from the Alexandria database"}, "ground_state": {"method": "r²SCAN", "program": "our DFT code", "energy_above_hull_meV_per_atom": 7, "magnetic_order": "none"}, "run_times": {"this_property": ["Our DFT code, r²SCAN single point with Bader charges (10 atoms, 540 k-points): 33 s on 4 vCPUs (Intel Xeon)."]}}